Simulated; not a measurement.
{"formula": "Ga4SnS7", "space_group": "Pc", "property": "relaxed structure and ground state", "method": {"name": "r²SCAN", "program": "dft", "spin_orbit_shift_from": {"band gap": "r²SCAN+SOC", "formation energy": "r²SCAN+SOC"}, "in_general": "The crystal is relaxed with density functional theory in a plane-wave PAW code, using r²SCAN, a meta-GGA functional, with spin. DFT starts from a learned potential's guess (PET-MAD or PET-OMat) where that lies near the starting structure, and from the starting structure too where the guess goes far. A few collinear magnetic orders are tried wherever a moment survives, and the relaxation keeps the starting symmetry unless such an order lowers it. All this is at 0 K, for perfectly ordered crystals, without zero-point energy, spin–orbit coupling, a Hubbard U or long-range dispersion forces."}, "values": {"volume_Å3_per_atom": 23.48, "density_g_per_cm3": 3.67, "formation_energy_eV_per_atom": -0.777, "cohesive_energy_eV_per_atom": 3.72, "band_gap_eV": 2.7, "least_direct_gap_eV": 2.91, "formation_energy_with_spin_orbit_eV_per_atom": -0.775, "band_gap_with_spin_orbit_eV": 2.7, "magnetic_order": "none"}, "structure": {"cell": {"a": 7.31, "b": 6.42, "c": 12.515, "beta": 106.36}, "sites": [["Ga", "2a", 0, 0.0605, 0], ["Ga", "2a", 0.2491, 0.4251, 0.508], ["Ga", "2a", 0.3703, 0.2469, 0.2424], ["Ga", "2a", 0.5044, 0.0726, 0.0022], ["Sn", "2a", 0.8489, 0.3677, 0.1984], ["S", "2a", 0.0916, 0.0642, 0.1915], ["S", "2a", 0.2163, 0.2435, 0.9294], ["S", "2a", 0.3629, 0.4198, 0.6924], ["S", "2a", 0.4771, 0.2628, 0.4367], ["S", "2a", 0.6029, 0.0608, 0.1935], ["S", "2a", 0.7325, 0.2586, 0.9565], ["S", "2a", 0.9626, 0.2702, 0.4358]], "relaxed_in": "r²SCAN", "starting_structure": "a measured one from the Crystallography Open Database", "before_relaxation": {"space_group": "Pc", "cell": {"a": 7.269, "b": 6.361, "c": 12.408, "beta": 106.56}, "sites": [["Ga", "2a", 0, 0.0627, 0], ["Ga", "2a", 0.2514, 0.4225, 0.5097], ["Ga", "2a", 0.3738, 0.2488, 0.2437], ["Ga", "2a", 0.5075, 0.0757, 0.0021], ["Sn", "2a", 0.8498, 0.3801, 0.1976], ["S", "2a", 0.0915, 0.0692, 0.1931], ["S", "2a", 0.2169, 0.2449, 0.9285], ["S", "2a", 0.368, 0.4135, 0.6951], ["S", "2a", 0.4828, 0.2634, 0.4391], ["S", "2a", 0.6094, 0.0647, 0.1948], ["S", "2a", 0.7327, 0.2652, 0.9536], ["S", "2a", 0.9613, 0.2716, 0.4375]]}}, "measured": ["Measured at an unlisted temperature: a = 7.269 Å, b = 6.361 Å, c = 12.408 Å and β = 106.56° (Luo et al., Chemistry of Materials, 2014; COD 4001920). The relaxed volume is 2.5% larger. In the measured cell, the relaxed fractional coordinates put every atom within 0.09 Å of its measured place."], "notes_on_the_results": {"notes": ["Relaxed Ga₄SnS₇: space group Pc, 24 atoms in the primitive cell, 23.48 Å³ per atom, 3.67 g/cm³", "Neighbours: Ga1, Ga2, Ga3 and Ga4 have 4 S at 2.22 to 2.34 Å [GaS₄ tetrahedron, angles 103 to 118°]. Sn has 4 S at 2.65 to 2.99 Å [SnS₄, all to one side, with angles of 78 to 154°]. S1, S5 and S7 have 2 Ga at 2.26 to 2.30 Å (103 to 106° apart) and 1 Sn at 2.65 to 2.92 Å. S2 and S4 have 3 Ga at 2.29 to 2.34 Å. S3 has 2 Ga at 2.22 and 2.23 Å (104° apart). S6 has 2 Ga at 2.25 and 2.27 Å (107° apart) and 1 Sn at 2.99 Å. The shortest Ga–Ga distance is 3.52 Å and Ga–Sn 3.53 Å.", "Formation energy: −0.777 eV per atom, from α-Ga (space group Cmce), grey Sn (space group Fd-3m) and orthorhombic S₈ (space group Fddd).", "Magnetism: no moments survive from a start with parallel spins.", "Band gap (r²SCAN): 2.70 eV, indirect, from the zone-boundary point k = (0.5, 0, 0) to Γ. The least direct gap is 2.91 eV, at Γ. Here k is in the reciprocal axes of the conventional cell.", "Band gap in r²SCAN, with spin–orbit coupling: 2.70 eV, against 2.70 eV without it. With it the least direct gap is 2.91 eV.", "In r²SCAN the coupling raises the formation energy by 0.002 eV per atom, to −0.775."]}, "run_times": {"this_calculation": ["The learned potential PET-MAD, first guess at the structure, which DFT may not use (24 atoms): 11 s on 4 vCPUs (AMD EPYC).", "r²SCAN single point, 2 runs (24 atoms): 11 s (24 k-points, spin-polarised) and 24 s (72 k-points) on 16 vCPUs (AMD EPYC).", "r²SCAN single point (24 atoms, 12 k-points): 10 s on 4 vCPUs (AMD EPYC).", "r²SCAN relaxation (24 atoms, 24 k-points, 6 steps): 16 s on 16 vCPUs (AMD EPYC).", "r²SCAN single point with band energies, 2 runs (24 atoms, 24 k-points): 14 s (bands at 26 k-points) and 22 s (bands at 70 k-points) on 16 vCPUs (AMD EPYC).", "r²SCAN+SOC single point with band energies (24 atoms, 12 k-points, bands at 13 k-points): 23 s on 16 vCPUs (AMD EPYC).", "Together these used 31 vCPU-minutes."]}}